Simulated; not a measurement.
{"formula": "Cs3MgF5", "space_group": "I4/mcm", "property": "Bader charges", "method": {"name": "r²SCAN, with Bader's analysis of the density", "program": "our DFT code", "known_error": "In our tests on over 100 crystals, our DFT code's and VASP's mean charges of an element differed by 0.01 e in the median, and by about 0.3 e at most, in perchlorates, where our DFT code's match a calculation with all the electrons."}, "notes": ["A Bader charge is not an oxidation state: in a salt it's usually smaller, and in an alloy it also counts how the atoms share the space.", "Our own script averages the atoms' charges, and gives any maximum of the density on a bond between two like atoms of a non-metal or metalloid to those atoms.", "The remaining notes are on the crystal's structure and ground state.", "The gap of a halide in r²SCAN is typically 25 to 35% too narrow, by our tests."], "values": {"mean_charges_e": {"Cs": 0.91, "Mg": 1.77, "F": -0.9}, "mean_basin_volumes_Å3": {"Cs": 34.5, "Mg": 5.0, "F": 18.3}}, "structure": {"cell": {"a": 7.968, "c": 12.624}, "sites": [["Cs", "4a", 0, 0, 0.25], ["Cs", "8h", 0.1789, 0.6789, 0], ["Mg", "4b", 0, 0.5, 0.25], ["F", "4c", 0, 0, 0], ["F", "16l", 0.1318, 0.6318, 0.3385]], "relaxed_in": "r²SCAN", "starting_structure": "a calculated one from the Alexandria database"}, "ground_state": {"method": "r²SCAN", "program": "our DFT code", "energy_above_hull_meV_per_atom": 48, "magnetic_order": "none"}, "run_times": {"this_property": ["Our DFT code, r²SCAN single point with Bader charges (18 atoms, 5×5×5 k-mesh): 25 s on 4 vCPUs (Intel Xeon)."]}}